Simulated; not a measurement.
{"formula": "RbSrMgI5", "space_group": "C2/c", "property": "electric field gradients and quadrupole couplings", "method": {"name": "r²SCAN+rVV10", "program": "dft", "known_error": "In our tests on 74 crystals, 83 quadrupole couplings of various elements lay typically 10% from the measured ones, and within 25% four times in five, though small ones can be far off."}, "notes": ["The gradients are for atoms at rest. Vzz is the tensor's principal value of largest size. A coupling is the size of eQVzz/h, for the isotope's tabulated quadrupole moment Q (Stone, IAEA, INDC(NDS)-0833, 2021). A site's number counts its element's sites in the structure's order.", "Spin–orbit coupling is left out, which can move the gradients at and beside I. In our tests it moved some heavy elements' by next to nothing, and Bi's in Bi₂Se₃ by over half.", "The remaining notes are on the crystal's structure and ground state.", "The gap of a halide in r²SCAN+rVV10 is typically 25 to 35% too narrow, by our tests.", "With spin–orbit coupling a gap in r²SCAN+rVV10 is usually too narrow, so it needn't be nearer the real one than the gap without."], "values": {"sites": {"Rb": {"Vzz_1e21_V_per_m2": 3.58, "asymmetry": 0.24, "isotope": "87Rb", "quadrupole_coupling_size_MHz": 11.6, "highest_NQR_line_MHz": 5.83}, "Sr": {"Vzz_1e21_V_per_m2": -4.73, "asymmetry": 0.17, "isotope": "87Sr", "quadrupole_coupling_size_MHz": 34.9, "highest_NQR_line_MHz": 5.8}, "Mg": {"Vzz_1e21_V_per_m2": -0.41, "asymmetry": 0.51, "isotope": "25Mg", "quadrupole_coupling_size_MHz": 1.97, "highest_NQR_line_MHz": 0.564}, "I1": {"Vzz_1e21_V_per_m2": -8.25, "asymmetry": 0.73, "Vzz_axis": "at 85° to its shortest bond (to Sr)", "isotope": "127I", "quadrupole_coupling_size_MHz": 137, "highest_NQR_line_MHz": 38.0}, "I2": {"Vzz_1e21_V_per_m2": 20.2, "asymmetry": 0.35, "Vzz_axis": "towards a neighbouring Mg", "isotope": "127I", "quadrupole_coupling_size_MHz": 335, "highest_NQR_line_MHz": 98.3}, "I3": {"Vzz_1e21_V_per_m2": 19.5, "asymmetry": 0.21, "Vzz_axis": "towards a neighbouring Mg", "isotope": "127I", "quadrupole_coupling_size_MHz": 324, "highest_NQR_line_MHz": 96.5}}}, "structure": {"cell": {"a": 10.349, "b": 13.877, "c": 11.232, "beta": 112.93}, "sites": [["Rb", "4e", 0, 0.359, 0.25], ["Sr", "4a", 0, 0, 0], ["Mg", "4e", 0, 0.6835, 0.25], ["I", "4e", 0, 0.1022, 0.25], ["I", "8f", 0.1335, 0.2097, 0.6293], ["I", "8f", 0.1747, 0.4295, 0.9494]], "relaxed_in": "r²SCAN+rVV10", "starting_structure": "a calculated one from the Alexandria database"}, "ground_state": {"method": "r²SCAN+rVV10", "program": "dft", "energy_above_hull_meV_per_atom": 64, "magnetic_order": "none"}, "notes_on_the_results": {"notes": ["By Löwdin's projections, I1's p orbital along the axis of Vzz holds 1.87 electrons, and the two across it 1.81 each on average; I2's p orbital along the axis of Vzz holds 1.80 electrons, and the two across it 1.90 each on average; I3's p orbital along the axis of Vzz holds 1.80 electrons, and the two across it 1.91 each on average. These counts move charge from anions to cations, so they compare only between sites with like neighbours, and to about 0.03 electron. In our tests an imbalance of under 0.2 electron followed the gradient poorly."]}, "run_times": {"this_property": ["r²SCAN+rVV10 single point with electric field gradients (16 atoms, 63 k-points): 16 s on 16 vCPUs (Intel Xeon).", "r²SCAN+rVV10 single point (16 atoms, 63 k-points): 32 s on 16 vCPUs (Intel Xeon).", "Together these used 13 vCPU-minutes."]}}